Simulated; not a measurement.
{"material": "amorphous Si₆₈C₂₂O₁₀ at 2.239 g/cm³", "family": "covalent amorphous films", "design": {"base": "Si", "second": "O", "second_percent": 10, "third": "C", "third_percent": 22, "fourth": null, "fourth_percent": 0, "packing": 91}, "nominal_atomic_percent": {"C": 22.0, "O": 10.0, "Si": 68.0}, "method": "One cell of this glass, which learned potentials quenched from the melt and DFT then relaxed. One cell's values scatter about the glass's. Springs hindered gas molecules from forming while it was hot, and where there is Si they also hinder any O from bonding to C or H. The density is an input. So fast a quench leaves far more dangling bonds than a real film has, and the composition may really crystallise or unmix. VASP then calculated the cells in r²SCAN+rVV10 at one k-point, without spin. A learned potential proposes how the ions follow a strain or a field, and directions in which it slides are pinned. That can leave one cell's modulus a fifth too high. The moduli are Voigt's averages, an upper bound. Neighbours are counted within 0.4 Å of the sum of their covalent radii but not across four-membered rings, and their means are over the atoms other than hydrogen. The mean bond length averages each kind of bond's median, and leaves out bonds to hydrogen. The formation energy is from the elements' crystals and molecules, with no correction. The electrons' responses are plain r²SCAN's. The spectrum is of independent electrons on a finer mesh, with the empty bands raised by HSE06's shift. The index is at 633 nm, from ε∞ in a finite field, with that spectrum's dispersion.", "check_against_measurements": {"summary": "Against measurements on deposited films, at their measured densities, this method's mean error, and its root-mean-square error in a change, were: Young's modulus 15% high and 31% (9 cases, and 4 with no value); index 31% high and 76% (10 cases, and 7 with no value); dielectric constant κ 4% low and 23% (13 cases, and 1 with no value). Over amorphous materials of all sorts, they were 1% high and 2% for 50 bond lengths, and 1% high and 13% for 53 coordination numbers. The index did no better than predicting no change. No formation energy or thermal conductivity was compared.", "properties": {"Young's modulus": {"bar": "missed, with an error in a change of 31%, against a bar of 22% and 143% for predicting no change", "least_change_taken_as_resolved": "37%"}, "dielectric constant κ": {"bar": "missed, with an error in a change of 23%, against a bar of 15% and 40% for predicting no change", "least_change_taken_as_resolved": "27%"}, "mean bond length": {"bar": "missed, with an error in a change of 2.7% among films, against a bar of 2% and 22% for predicting no change", "least_change_taken_as_resolved": "4%"}, "mean coordination number": {"bar": "missed, with an error in a change of 13% (15% among films), against a bar of 10% and 69% for predicting no change", "least_change_taken_as_resolved": "17%"}}, "failed": {"refractive index": "an error in a change of 76%, against a bar of 3.5% and 18% for predicting no change"}}, "atoms_in_the_cell": {"C": 22, "O": 10, "Si": 68}, "density_g_per_cm3": 2.239, "youngs_modulus_gpa": 134.67, "mean_coordination": 3.66, "mean_bond_length_angstrom": 2.084, "formation_energy_ev_per_atom": -0.148, "pressure_gpa": -4.915, "static_dielectric_constant": 12.864, "refractive_index": 3.301, "bulk_modulus_gpa": 74.334, "shear_modulus_gpa": 56.204, "electronic_dielectric_constant": 10.075, "hse06_gap_between_levels_at_gamma_ev": 0.679, "failures": [], "structure_from_the_learned_potential": {"cubic_cell_side_angstrom": 12.007, "positions_angstrom": {"C": [[9.93, 6.941, 10.276], [0.511, 9.844, 8.122], [6.045, 2.245, 3.793], [8.256, 0.822, 5.18], [2.436, 4.435, 7.987], [8.209, 3.865, 2.063], [8.708, 9.898, 1.335], [7.532, 5.491, 11.709], [9.9, 3.893, 10.483], [6.251, 5.284, 6.836], [8.422, 1.218, 2.059], [3.826, 4.012, 5.082], [9.752, 8.234, 7.278], [11.984, 6.215, 8.188], [9.231, 5.239, 7.719], [1.433, 5.785, 5.361], [0.688, 5.313, 10.642], [10.359, 11.13, 6.534], [8.366, 6.99, 5.288], [6.152, 5.614, 3.734], [8.505, 3.914, 5.03], [11.499, 3.088, 8.167]], "O": [[4.587, 6.687, 8.623], [10.673, 2.555, 0.889], [8.411, 6.658, 2.331], [7.073, 6.822, 9.388], [10.2, 5.561, 0.694], [6.883, 11.254, 3.332], [6.583, 8.075, 7.251], [7.858, 9.932, 5.922], [6.92, 8.542, 3.304], [1.166, 2.955, 5.842]], "Si": [[2.888, 7.009, 5.918], [2.195, 4.212, 6.081], [8.024, 8.391, 6.518], [7.468, 7.013, 3.643], [10.21, 7.484, 5.503], [7.506, 2.54, 0.908], [8.625, 5.447, 1.242], [1.257, 8.846, 6.465], [9.169, 0.406, 10.931], [2.434, 1.24, 9.055], [2.795, 0.225, 2.95], [9.693, 2.667, 2.26], [1.671, 11.602, 0.909], [3.373, 3.949, 3.196], [7.198, 3.91, 3.645], [7.912, 9.252, 11.626], [2.068, 4.985, 11.987], [10.575, 9.844, 7.78], [2.328, 9.946, 11.238], [5.66, 5.327, 0.018], [5.482, 0.072, 11.271], [5.13, 2.689, 5.395], [3.806, 6.652, 0.599], [0.217, 6.701, 6.432], [10.504, 9.171, 1.427], [7.13, 9.914, 2.383], [5.837, 3.515, 7.515], [10.746, 5.435, 11.108], [8.053, 6.981, 10.698], [11.68, 0.288, 6.065], [9.402, 10.321, 9.944], [3.043, 6.268, 8.164], [4.476, 1.994, 2.653], [0.287, 5.654, 3.773], [10.133, 6.677, 8.373], [11.55, 2.625, 6.285], [3.716, 3.266, 8.755], [5.829, 10.045, 0.425], [4.095, 3.747, 11.144], [1.192, 6.828, 9.524], [8.156, 5.324, 6.259], [1.333, 4.29, 2.155], [6.128, 6.717, 8.072], [2.738, 9.951, 2.597], [0.876, 11.761, 7.992], [0.71, 9.049, 9.865], [0.985, 9.493, 4.175], [7.547, 2.575, 8.852], [5.024, 5.549, 5.329], [4.937, 5.403, 2.278], [11.475, 11.353, 1.754], [8.905, 2.305, 5.963], [0.553, 11.788, 3.88], [3.787, 8.941, 0.719], [9.225, 11.767, 1.15], [8.759, 11.296, 5.883], [5.229, 2.065, 0.446], [10.689, 8.577, 11.02], [8.053, 3.787, 10.912], [3.186, 11.998, 10.833], [0.108, 1.694, 9.36], [0.634, 4.52, 8.734], [10.576, 2.297, 11.217], [10.426, 3.837, 4.365], [7.366, 0.822, 3.607], [7.227, 0.326, 9.598], [9.722, 3.709, 8.575], [11.329, 7.964, 3.434]]}}, "structure_relaxed_by_dft": {"cubic_cell_side_angstrom": 12.007, "positions_angstrom": {"C": [[9.932, 6.942, 10.268], [0.532, 9.822, 8.128], [6.015, 2.211, 3.799], [8.315, 0.807, 5.126], [2.44, 4.426, 7.969], [8.191, 3.867, 2.05], [8.704, 9.88, 1.33], [7.531, 5.484, 11.687], [9.915, 3.866, 10.472], [6.265, 5.303, 6.816], [8.401, 1.225, 2.022], [3.814, 4.005, 5.057], [9.768, 8.208, 7.264], [12.003, 6.216, 8.192], [9.251, 5.222, 7.71], [1.416, 5.755, 5.347], [0.701, 5.309, 10.652], [10.378, 11.104, 6.517], [8.369, 6.977, 5.264], [6.136, 5.63, 3.715], [8.52, 3.923, 5.009], [11.518, 3.072, 8.151]], "O": [[4.594, 6.67, 8.612], [10.638, 2.554, 0.876], [8.399, 6.669, 2.307], [7.077, 6.829, 9.363], [10.195, 5.549, 0.686], [6.875, 11.254, 3.311], [6.592, 8.082, 7.231], [7.879, 9.923, 5.902], [6.904, 8.538, 3.303], [1.196, 2.919, 5.824]], "Si": [[2.854, 6.99, 5.907], [2.196, 4.194, 6.069], [8.039, 8.376, 6.492], [7.457, 7.01, 3.632], [10.212, 7.43, 5.482], [7.476, 2.547, 0.91], [8.618, 5.448, 1.235], [1.207, 8.808, 6.473], [9.287, 0.333, 10.936], [2.443, 1.251, 9.019], [2.777, 0.219, 2.974], [9.678, 2.675, 2.264], [1.642, 11.802, 0.901], [3.325, 3.942, 3.159], [7.225, 3.96, 3.64], [7.896, 9.227, 11.601], [2.045, 4.951, 0.044], [10.578, 9.816, 7.763], [2.272, 9.97, 11.327], [5.645, 5.374, 12.005], [5.362, 0.032, 11.415], [5.19, 2.795, 5.364], [3.778, 6.668, 0.597], [0.196, 6.661, 6.422], [10.518, 9.145, 1.441], [7.122, 9.901, 2.386], [5.806, 3.572, 7.521], [10.756, 5.427, 11.099], [8.064, 6.967, 10.665], [11.685, 0.292, 6.068], [9.392, 10.248, 9.92], [3.05, 6.252, 8.151], [4.434, 1.99, 2.666], [0.342, 5.608, 3.698], [10.153, 6.663, 8.373], [11.571, 2.612, 6.257], [3.714, 3.282, 8.769], [5.813, 9.975, 0.446], [4.087, 3.782, 11.148], [1.228, 6.816, 9.532], [8.173, 5.313, 6.251], [1.233, 4.041, 2.134], [6.133, 6.722, 8.049], [2.796, 9.947, 2.67], [0.868, 11.753, 8.009], [0.732, 9.025, 9.884], [0.989, 9.46, 4.178], [7.559, 2.718, 8.794], [5.016, 5.597, 5.309], [4.912, 5.396, 2.245], [11.48, 11.338, 1.776], [8.983, 2.299, 5.931], [0.549, 11.757, 3.895], [3.749, 8.942, 0.746], [9.237, 11.758, 1.168], [8.807, 11.273, 5.813], [5.193, 2.125, 0.48], [10.715, 8.58, 11.023], [8.079, 3.785, 10.914], [3.081, 0.024, 10.865], [0.148, 1.687, 9.358], [0.638, 4.515, 8.731], [10.61, 2.298, 11.222], [10.433, 3.851, 4.342], [7.375, 0.82, 3.587], [7.155, 0.91, 10.186], [9.759, 3.686, 8.546], [11.349, 7.925, 3.427]]}}, "run_times": ["melt and quenches on learned NEPs in LAMMPS, and an anneal on PET-MAD-S 1.6, 6 runs (100 atoms): 2,243 to 3,290 s each on 4 vCPUs (Intel Xeon).", "r²SCAN+rVV10 relaxation in VASP, 6 runs (100 atoms): 454 to 1,518 s each on 16 vCPUs (AMD EPYC).", "r²SCAN response to a field in VASP, 4 runs (100 atoms): 1,101 to 3,532 s each on 16 vCPUs (AMD EPYC, Intel Xeon).", "r²SCAN response to a field in VASP (again, by damped steps, as the Born charges had missed their sum rule), 4 runs (100 atoms): 3,735 to 11,343 s each on 16 vCPUs (AMD EPYC, Intel Xeon).", "r²SCAN+rVV10 force constants in VASP, 4 runs (100 atoms): 597 to 1,156 s each on 16 vCPUs (AMD EPYC, Intel Xeon).", "r²SCAN+rVV10 elastic constants in VASP, 6 runs (100 atoms): 930 to 1,583 s each on 16 vCPUs (AMD EPYC, Intel Xeon).", "HSE06 levels in VASP, 4 runs (100 atoms): 92 to 184 s each on 16 vCPUs (AMD EPYC, Intel Xeon).", "r²SCAN optical spectrum in VASP, 4 runs (100 atoms): 364 to 414 s each on 16 vCPUs (Intel Xeon)."]}